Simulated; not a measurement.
{"material": "amorphous Nb₀.₆Zr₀.₄O₂.₃ on 4H-SiC", "family": "amorphous insulators on GaN and silicon carbide", "design": {"channel": "4H-SiC", "host": "Nb", "guest": "Zr", "share": 0.4, "nitrogen": 0}, "what": "band alignment of amorphous Nb₀.₆Zr₀.₄O₂.₃ on 4H-SiC(0001)", "method": "The line-up is the mean of 10 stacks in r²SCAN, and the insulator's edges are the median of 6 vibrating cells in dielectric-dependent PBE0. All were quenched with the learned potential PET-MAD. The channel's edges are HSE06's, with spin–orbit coupling. The code is our DFT code, but for the channel's lattice and spin–orbit shift and the permittivity, which are VASP's. The interfaces are abrupt, with no interlayer. A stack has a gap if r²SCAN gives it over 0.3 eV at its one k-point. The others are averaged in, and the barriers are unsound if they are the majority. VASP is version 6.6.1, in our patched build r9 for the channel, and our patched build r10 for the permittivity. Stacks and cells of the glass are tested by their structures, with limits of our own, and those that fail are left out of the means. A stack fails if no chain of bonds leads through its insulator, if it holds a molecule of N₂, or if it partly crystallised. A cell of the glass fails for either of the last two reasons, and also counts as partly crystallised if neighbouring cations' bond-order vectors q₆ overlap by over 0.5 on average. One with a bond between two anions is also run in r²SCAN on 2×2×2 k-points, and fails unless it has a gap of at least 0.5 eV there. Any that fail several tests are counted under only one. The method's own check against measurements was made without these tests. In 4 of the 6 cells of the glass that count, the conduction edge passes over a different number of empty levels in the snapshot than at rest, so its shift with the vibrations is partly a change of level. PET-MAD gives forces in two ways, as the gradient of its energy and by a quicker direct prediction, which needn't agree with it. The glass alone was quenched with the gradient. The stacks, and the glasses in the method's own check against measurements, were quenched with the direct forces. On average, the middles of the stacks' films are 80% as dense as the glass. The optical permittivity is from r²SCAN in VASP.", "check_against_measurements": {"summary": "Barriers for holes were compared with 18 photoemission values from three groups, mostly of simple oxides on GaN. A change of insulator within one group's values was 0.63 eV off, against 1.03 eV for predicting no change, but among the metal oxides alone it was hardly better than predicting no change. Barriers for electrons failed the same check (1.6 eV off, no better than no change), and oxynitrides, the interface's own dipole and the other properties are unchecked.", "properties": {"barrier for holes": {"bar": "missed, with an error in a change of 0.63 eV, where 0.5 was allowed and predicting no change gives 1.03", "least_change_taken_as_resolved": "0.65 eV"}}, "failed": {"barrier for electrons": "an error in a change of 1.63 eV, against a bar of 0.50 and 1.60 for predicting no change"}}, "known_limit": "Against 12 measured cases on GaN and SiC, ten of this method's conduction edges were within about 0.8 eV, as often high as low. MgO's was about 3 eV too low, and that of an oxide of Al and Ti 1.5 eV too high. So a change in the barrier for electrons between insulators was no better than predicting none.", "caveats": ["By our own rule, a cell is partly crystallised if its cations' strongest Bragg peak is over half a perfect crystal's. Glassy ones have 0.15 to 0.4 of it, and some lie between.", "The hybrid's gaps of these glasses can miss those of real films by about 2 eV either way. Silica's is 9.9 eV against a measured 8.9 (Afanas'ev and Stesmans, 2000), and MgO's barriers on GaN are 2.3 eV for holes and 0.1 for electrons, against a measured 1.2 and 2.8 (Supardan and colleagues, 2019)."], "percent_of_stacks_with_a_gap": 100.0, "channel_gap_ev": 3.137, "values": {"electron_barrier_ev": -0.174, "hole_barrier_ev": 2.061, "insulator_gap_ev": 5.024, "density_g_cm3": 4.204, "optical_permittivity": 4.158}, "standard_errors_of_sampling": {"electron_barrier_ev": 0.105, "hole_barrier_ev": 0.096, "insulator_gap_ev": 0.112, "density_g_cm3": 0.076, "optical_permittivity": 0.062}, "tests_of_the_structures": {"stacks": {"calculated": 10, "passed": 10}, "cells_of_the_glass": {"calculated": 6, "passed": 6}}, "definitions": "The barrier for holes is the channel's valence edge less the insulator's, and that for electrons is the insulator's conduction edge less the channel's. By our own rule, the glass's valence edge passes over one filled level for every 20 anions, which in oxides usually puts it 0.2 to 0.7 eV under the highest, and with nitrogen can put it further. Its conduction edge passes over up to as many empty levels that are spread over fewer than ten atoms.", "run_times": ["r²SCAN and HSE06 on the channel's crystal in our DFT code (8 atoms): 8 s on 16 vCPUs (Intel Xeon).", "melt and quench of the insulator on the channel with PET-MAD, 10 runs (279 atoms): 775 to 1,324 s each on 16 vCPUs (AMD EPYC, Intel Xeon).", "r²SCAN relaxation of the stack in our DFT code, 10 runs (375 atoms): 200 to 402 s each on 16 vCPUs (AMD EPYC, Intel Xeon).", "melt, quench and vibrations of the glass with PET-MAD, on its energy's gradient, 6 runs (99 atoms): 1,923 to 4,288 s each on 4 vCPUs (AMD EPYC, Intel Xeon).", "r²SCAN relaxation of the glass in our DFT code, 6 runs (99 atoms): 137 to 793 s each on 16 vCPUs (AMD EPYC).", "levels of the glass in our DFT code, once with HSE06 and twice with dielectric-dependent PBE0, 6 runs (99 atoms): 227 to 463 s each on 16 vCPUs (AMD EPYC)."]}